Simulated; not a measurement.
{"formula": "MgPd4Cu3", "space_group": "P4/mmm", "property": "surface energy and work function", "of": {"face": "(1 0 1)", "termination": "half a plane of MgCu, with 2 Pd at 0.87 Å beneath it as cut"}, "method": {"name": "r²SCAN on a slab", "program": "dft", "known_error": "In our r²SCAN tests, work functions were 0.2 eV too low on average and up to 0.7 (37 faces of 16 crystals), and five elements' mean surface energies within 21% of measurement; compounds' are untested."}, "notes": ["The surface stress is rough: in our test on one face of a metal, it went from 0.8 to 1.9 N/m with the mesh and the thickness.", "The cut leaves half of one plane on each side, and a face that ends in a whole plane can have very different values.", "The cut breaks 25.4 Pd–Cu (2.59 to 2.63 Å), 19.1 Pd–Pd (2.95 to 3.09 Å), 12.7 Mg–Pd (2.63 Å), 9.5 Cu–Cu (3.01 to 3.02 Å) and 9.5 Mg–Cu (3.01 to 3.02 Å) bonds per nm², for the two new faces together.", "The slab is bare and stoichiometric. A learned potential (PET-OMat) chose its cut and starting positions, from which r²SCAN relaxed it. A reconstruction may have been missed, and no other thickness was tried."], "structure": {"cell": {"a": 4.26, "c": 6.037}, "sites": [["Mg", "1a", 0, 0, 0], ["Pd", "4i", 0, 0.5, 0.256], ["Cu", "1b", 0, 0, 0.5], ["Cu", "1c", 0.5, 0.5, 0], ["Cu", "1d", 0.5, 0.5, 0.5]], "relaxed_in": "r²SCAN", "starting_structure": "a calculated one from the Alexandria database", "slab": {"atoms": 48, "thickness_A": 10.4, "surface_cell": {"a": 7.39, "b": 8.52, "gamma": 90.0}}}, "values": {"surface_energy_J_per_m2": 1.8, "work_function_eV": 4.22, "tensile_surface_stress_averaged_over_directions_N_per_m": 1.3, "outer_atoms_move_out_from_slab_middle_A": {"Cu": -0.36, "Mg": -0.14}}, "ground_state": {"method": "r²SCAN", "program": "dft", "energy_above_hull_meV_per_atom": 2, "magnetic_order": "none"}, "notes_on_the_results": {"notes": ["Another cut of this face gives 1.83 J/m², as the mean of its two sides."]}, "run_times": {"this_property": ["The learned potential PET-OMat, first guess at the structure, which DFT may not use (8 atoms): 7 s on 4 vCPUs (AMD EPYC).", "The learned potential PET-OMat, screening and relaxations of candidate slabs, 3 runs (at most 112 atoms): from 58 s (1 face) to 3.2 min (13 faces) on 16 vCPUs (AMD EPYC), summing to 5.2 min.", "r²SCAN relaxation in a fixed cell, 6 runs (cell with vacuum): from 15 s (24 atoms, 81 k-points, 4 steps) to 55 s (48 atoms, 25 k-points, 4 steps) on 16 vCPUs (AMD EPYC), summing to 2.4 min.", "r²SCAN single point, 7 runs: from 18 s (24 atoms, 169 k-points, cell with vacuum) to 69 s (48 atoms, 56 k-points, cell with vacuum) on 16 vCPUs, summing to 4.2 min.", "r²SCAN single point, 3 runs (8 atoms): from 12 s (1,859 k-points) to 34 s (1,976 k-points) on 4 vCPUs (AMD EPYC), summing to 67 s.", "Together these used 3.2 vCPU-hours.", "These runs were for 6 cuts of its faces together."]}}